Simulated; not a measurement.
{"formula": "EuMg5Sb4", "space_group": "P-3m1", "property": "Mössbauer parameters", "of": {"nucleus": "151Eu"}, "method": {"name": "r²SCAN+rVV10", "program": "dft", "known_error": "In our tests its isomer shifts missed 26 measured ones by 1.3 mm/s on average, of a range of 14."}, "notes": ["The parameters are for atoms at rest. Velocities are for the γ ray of 21.54 keV. The coupling is eQVzz, for the ground level's tabulated quadrupole moment Q of +903 mb (Stone, IAEA, INDC(NDS)-0833, 2021).", "The isomer shift is against EuF₃, from the density at the nucleus by a straight line that is fitted to the measured shifts of 26 sites. It spreads the shifts of Eu(II) about half as widely again as they are measured. For Eu(III) it has held only in oxides and a fluoride. Beside Cl and Br, r²SCAN left that ion partly divalent, and its shift 4 mm/s too low. We haven't compared this nucleus's calculated couplings with measured ones.", "Spin–orbit coupling is left out, which can move the gradients at and beside Eu and Sb. In our tests it moved some heavy elements' by next to nothing, and Bi's in Bi₂Se₃ by over half.", "The gradients are those of the magnetic state, whose order, uneven filling of the orbitals or slight distortion can give a site a gradient or an asymmetry that the structure's symmetry forbids.", "In a metal, Eu that is really trivalent or of intermediate valence can come out too nearly divalent, with a shift that is several mm/s too low.", "The remaining notes are on the crystal's structure and ground state.", "r²SCAN can make the volume of a compound of divalent Eu 5% too small."], "caution": "The crystal's structure or ground state is in some doubt; see the notes after the results.", "values": {"sites": {"Eu": {"isomer_shift_mm_per_s": -11.7, "quadrupole_coupling_mm_per_s": -0.56, "Vzz_1e21_V_per_m2": -0.44, "asymmetry": 0, "Vzz_axis": "along c"}}}, "structure": {"cell": {"a": 4.619, "c": 14.883}, "sites": [["Eu", "1a", 0, 0, 0], ["Mg", "1b", 0, 0, 0.5], ["Mg", "2d", "1/3", "2/3", 0.1938], ["Mg", "2d", "1/3", "2/3", 0.6742], ["Sb", "2d", "1/3", "2/3", 0.39], ["Sb", "2d", "1/3", "2/3", 0.8695]], "relaxed_in": "r²SCAN+rVV10", "starting_structure": "a calculated one, made by putting other elements into a structure from the Materials Project or the Crystallography Open Database and relaxing it with the learned potential PET-OMat"}, "ground_state": {"method": "r²SCAN+rVV10", "program": "dft", "energy_above_hull_meV_per_atom": 6, "magnetic_order": "ferromagnetic", "kind_of_order_is_decided_in_this_method": false}, "notes_on_the_results": {"notes": ["No hyperfine field is given, since in our tests at Eu and Gd its contact part was 3 to 8 times the whole measured field.", "The remaining notes are on the crystal's structure and ground state.", "The magnetic order is undecided, since the lowest states are too close to rank with confidence.", "r²SCAN puts europium's filled 4f states too high, which often closes a gap, and then makes its magnetic order unreliable. In that functional the crystal's electrons nearly fill whole bands, so the real one may well be a semiconductor.", "Spin–orbit coupling takes the ground state's density of states at the Fermi level from 0.08 to 0.32 per eV per atom.", "r²SCAN+rVV10 can choose the wrong magnetic order in a metal."]}, "run_times": {"this_property": ["r²SCAN+rVV10 single point with electric field gradients, 2 runs (10 atoms, spin-polarised): 49 s (960 k-points) and 2.3 min (1,800 k-points) on 16 vCPUs."]}}